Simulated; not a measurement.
{"formula": "Ca2Al2SiO7", "space_group": "P2_1", "property": "orbital make-up of the electronic states", "method": {"name": "r²SCAN, with Löwdin's projections of the states", "program": "our DFT code", "known_error": "In our tests on 61 crystals, our DFT code and VASP agreed within 0.05 eV on a centre and 1 point on a share nine times in ten, but another choice of orbitals often changes a share by 10 to 60% of itself, and typically moves a centre by 0.1 eV, or by 0.3 for an early metal's d and 0.7 for a metal's p."}, "notes": ["Our DFT code projects the states on free atoms' orbitals, made orthogonal by Löwdin's method, and our own script averages over energy, so counts and shares are approximate.", "A shell's centre is the mean energy of the middle 80% of its filled states, over all its element's atoms, and its marks are the means around their 10% and 90% points. Its count includes its share of the bonds, so a formally empty shell has one too.", "What a shell has below the lowest energy that is counted, as in the 2s bands of N, O and F, is left out, so its count can be short.", "Energies are from the valence-band top, and states are counted down to −12 eV. A shell may have gaps between its marks, so its centre is a mean and needn't be a level. Weight in a distant band can pull a mark far out, and the centre too.", "The shares of the highest filled and the lowest empty state are means over any states that are degenerate with them. Those within 0.3 eV can differ, since a flatter band nearby can outweigh that state.", "The empty d shell of Ca is projected on for the shares, and not for the counts.", "The d shell of Ca is wide enough to take in part of the neighbours' states, so its weight in the filled states can be too high.", "The remaining notes are on the crystal's structure and ground state.", "The gap in r²SCAN is typically 20 to 30% too narrow, by our tests."], "caution": "Some of these results are doubtful; see the notes after them.", "values": {"filled_shells": {"Al 3p": {"electrons_per_atom": 0.7, "centre_eV": -3.16, "lower_mark_eV": -5.1, "upper_mark_eV": -1.3}, "Si 3p": {"electrons_per_atom": 0.9, "centre_eV": -4.18, "lower_mark_eV": -5.5, "upper_mark_eV": -2.1}, "O 2p": {"electrons_per_atom": 5.2, "centre_eV": -2.2, "lower_mark_eV": -4.9, "upper_mark_eV": -0.5}}, "shares_within_0.3_eV_of_the_valence_band_top_percent": {"O 2p": 93, "Ca 3d": 3, "Al 3p": 1, "the rest": 2}, "shares_within_0.3_eV_of_the_conduction_band_bottom_percent": {"Ca 3d": 10, "O 2p": 6, "Al 3p": 2, "Si 3p": 1, "the rest": 82}, "shares_of_the_highest_filled_state_percent": {"O 2p": 95, "Ca 3d": 2, "Al 3p": 1, "the rest": 2}, "shares_of_the_lowest_empty_state_percent": {"Ca 3d": 9, "O 2p": 3, "Al 3p": 1, "the rest": 87}}, "structure": {"cell": {"a": 5.044, "b": 7.674, "c": 7.698, "beta": 90.76}, "sites": [["Ca", "2a", 0.0042, 0, 0.3974], ["Ca", "2a", 0.0213, 0.32, 0.0721], ["Al", "2a", 0.4626, 0.5251, 0.8938], ["Al", "2a", 0.4982, 0.6662, 0.256], ["Si", "2a", 0.4472, 0.8114, 0.6068], ["O", "2a", 0.1978, 0.0247, 0.1119], ["O", "2a", 0.236, 0.3097, 0.3968], ["O", "2a", 0.2996, 0.7491, 0.425], ["O", "2a", 0.3023, 0.3338, 0.8216], ["O", "2a", 0.3077, 0.5741, 0.0902], ["O", "2a", 0.3105, 0.0008, 0.6441], ["O", "2a", 0.3204, 0.6832, 0.7535]], "relaxed_in": "r²SCAN", "starting_structure": "a calculated one from the Alexandria database"}, "ground_state": {"method": "r²SCAN", "program": "our DFT code", "energy_above_hull_meV_per_atom": 0, "magnetic_order": "none"}, "notes_on_the_results": {"notes": ["The rest of the states lies in shells that aren't named, such as most elements' outer s, or in no orbital, as between the atoms. At the conduction-band bottom it is so large that the named shells are a poor description. Most metals' empty p shells aren't projected on, so their neighbours' counts and shares take in part of that weight.", "The remaining notes are on the crystal's structure and ground state.", "Learned potentials relaxed some other structures of this formula and put them higher, and DFT didn't calculate them, so one may still be lower."]}, "run_times": {"this_property": ["Our DFT code, r²SCAN single point with density of states, 2 runs (24 atoms, 80 k-points, 704-point k-mesh for the density of states): 77 to 83 s each on 16 vCPUs (AMD EPYC).", "Of these, the runs added for the analysis of the shells (methods run: r²SCAN) used 21 vCPU-minutes.", "Of these, the runs added for the analysis of the band edges (methods run: r²SCAN) used 22 vCPU-minutes.", "A calculation may also rest on runs that weren't added for it."]}}